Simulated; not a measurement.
{"formula": "Ti4NbTe8", "space_group": "C2/m", "property": "magnetic moments under pressure", "method": {"name": "r²SCAN+rVV10, from cells of slightly less and more volume with the shape and atoms relaxed, at 0 K", "program": "dft", "known_error": "In our tests of r²SCAN on three strongly magnetic metals, the net moment's fall with pressure was within 12% of the measured one in two of them, but three times too small in YFe₂, and in 29 crystals whose d ln m/d ln V was 1 or more, another meta-GGA found no magnetic order in half, and typically differed by a factor of two in the rest."}, "notes": ["The values leave out spin–orbit coupling.", "The remaining notes are on the crystal's structure and ground state.", "r²SCAN+rVV10 can give a metal moments that are too large, or that the real one lacks, and can choose the wrong order."], "caution": "The crystal's structure or ground state is in some doubt; see the notes after the results.", "values": {"log_moment_slope_with_log_volume": 1.04, "hydrostatic_bulk_modulus_GPa": 51.5}, "structure": {"cell": {"a": 12.732, "b": 7.895, "c": 9.193, "beta": 132.77}, "sites": [["Ti", "4g", 0, 0.2864, 0], ["Ti", "4i", 0.2532, 0, 0.5184], ["Nb", "2c", 0, 0, 0.5], ["Te", "4i", 0.0334, 0, 0.8379], ["Te", "4i", 0.4495, 0, 0.1775], ["Te", "8j", 0.2081, 0.2564, 0.6731]], "relaxed_in": "r²SCAN+rVV10", "starting_structure": "a calculated one, made by putting other elements into a structure from the Materials Project or the Crystallography Open Database and relaxing it with the learned potential PET-OMat"}, "ground_state": {"method": "r²SCAN+rVV10", "program": "dft", "energy_above_hull_meV_per_atom": 28, "magnetic_order": "ferromagnetic", "kind_of_order_is_decided_in_this_method": false}, "notes_on_the_results": {"notes": ["With 2% less and more volume (steps of 0.02 in ln V), and the shape and atoms relaxed, in the same magnetic order, the pressure changes by +1.08 and −0.98 GPa, which is a bulk modulus of 51.5 GPa. Each 1% of volume changes a by 0.42%, b by 0.28% and c by 0.33%, and the angles too.", "The integral of the spin density's size, which is 0.30 μB per atom, changes by −2.47% when squeezed and by +1.69% when stretched, so d ln m/d ln V is 1.04. The net moment changes by −0.059 and +0.035 μB per formula unit.", "The remaining notes are on the crystal's structure and ground state.", "The magnetic order is undecided, since the lowest states are too close to rank with confidence."]}, "run_times": {"this_property": ["r²SCAN+rVV10 relaxation in a fixed cell, 7 runs (13 atoms, 256 k-points, spin-polarised): from 79 s (3 steps) to 3.0 min (5 steps) on 16 vCPUs (Intel Xeon), summing to 15 min."]}}